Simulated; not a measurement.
{"formula": "PrBi2O4Br", "space_group": "P4/mmm", "property": "electric field gradients and quadrupole couplings", "method": {"name": "r²SCAN", "program": "our DFT code", "known_error": "In our tests on 74 crystals, 83 quadrupole couplings of various elements lay typically 10% from the measured ones, and within 25% four times in five, though small ones can be far off."}, "notes": ["The gradients are for atoms at rest. Vzz is the tensor's principal value of largest size. A coupling is the size of eQVzz/h, for the isotope's tabulated quadrupole moment Q (Stone, IAEA, INDC(NDS)-0833, 2021, and for Bi arXiv:2503.19488). The gradients are calculated with harder PAW data than usual, which can change the gradients at elements other than Bi by about a tenth.", "Spin–orbit coupling is left out, which can move the gradients at and beside Bi. In our tests it moved some heavy elements' by next to nothing, and Bi's in Bi₂Se₃ by over half.", "Any hyperfine field from the 4f moments of Pr is left out.", "The remaining notes are on the crystal's structure and ground state.", "Pr is calculated as trivalent, with its 4f electrons held in the core, so their moment and levels are left out. Its PAW file is pslibrary's, regenerated with an added f projector that was set by agreement with VASP.", "Pr's filled 4f level can really lie above the anions' bands, and narrow the gap greatly.", "The gap in r²SCAN is typically 20 to 30% too narrow, by our tests.", "With spin–orbit coupling a gap in r²SCAN is usually too narrow, so it needn't be nearer the real one than the gap without.", "The ground state's values with spin–orbit coupling are our DFT code's without it, plus the changes that VASP finds in r²SCAN, since our DFT code can't add it with our PAW files that hold 4f electrons in the core."], "caution": "Some of these results are doubtful; see the notes after them.", "structure": {"cell": {"a": 3.96, "c": 9.371}, "sites": [["Pr", "1a", 0, 0, 0], ["Bi", "2h", 0.5, 0.5, 0.2731], ["O", "4i", 0, 0.5, 0.1592], ["Br", "1b", 0, 0, 0.5]], "relaxed_in": "r²SCAN", "starting_structure": "a measured one from the Crystallography Open Database"}, "values": {"sites": {"Pr": {"Vzz_1e21_V_per_m2": null}, "Bi": {"Vzz_1e21_V_per_m2": -19.1, "asymmetry": 0.0, "Vzz_axis": "along c", "isotope": "209Bi", "quadrupole_coupling_size_MHz": 195, "highest_NQR_line_MHz": 32.5}, "O": {"Vzz_1e21_V_per_m2": 7.64, "asymmetry": 0.87, "isotope": "17O", "quadrupole_coupling_size_MHz": 4.73, "highest_NQR_line_MHz": 1.28}, "Br": {"Vzz_1e21_V_per_m2": 1.11, "asymmetry": 0.0, "isotope": "79Br", "quadrupole_coupling_size_MHz": 8.32, "highest_NQR_line_MHz": 4.16}}}, "ground_state": {"method": "r²SCAN", "program": "our DFT code", "energy_above_hull_meV_per_atom": 0, "magnetic_order_without_4f_moments": "none"}, "notes_on_the_results": {"notes": ["In 10²¹ V/m², Vzz comes out as −9.67 (asymmetry 0.00) at Pr. That isn't given as a value, since the 4f electrons are frozen as a round shell, which leaves out their own gradient.", "By Löwdin's projections, Bi's p orbital along the axis of Vzz holds 0.66 electrons, and the two across it 0.54 each on average. These counts move charge from anions to cations, so they compare only between sites with like neighbours, and to about 0.03 electron. In our tests an imbalance of under 0.2 electron followed the gradient poorly.", "Where the asymmetry is near 1, Vzz's sign and axis say little.", "The remaining notes are on the crystal's structure and ground state.", "The ground state's band edges weren't searched for again with spin–orbit coupling, so its gap with that may be too wide."]}, "run_times": {"this_property": ["Our DFT code, r²SCAN single point with electric field gradients (8 atoms, 256 k-points, 800 eV cutoff): 17 s on 4 vCPUs (AMD EPYC).", "Our DFT code, r²SCAN single point (8 atoms, 256 k-points): 11 s on 4 vCPUs (AMD EPYC).", "Together these used 1.9 vCPU-minutes."]}}